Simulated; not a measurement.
{"fragment": "N(CH3)2", "formula": "C2H6N", "face": "TiSi(210)", "about": "Part of a network of reactions for the thermal atomic layer deposition of TiSi on itself. The slab was cut from the crystal at rev-vdW-DF2's lattice (a = 6.520, b = 3.632, c = 4.994 Å), and is 8.2 Å thick, with its lowest 56% of atoms held and Si outermost. In rev-vdW-DF2 it had the lowest surface energy of 38 endings of 9 low-index faces that aren't polar, each in its smallest cell, at chemical potentials midway between those of the film's equilibria with its two neighbouring solids. In rev-vdW-DF2's tests of this slab with Cl, CO and an adatom, a finer k-mesh than the energies' moved an energy of adsorption by up to 0.005 eV (0.3%), a wider cell (where the site was the same) by 0.006 eV (0.4%), and more held layers by 0.03 eV (1.6%), where the percentages are of those energies' mean size.", "method": "Plane-wave PAW DFT. rev-vdW-DF2 made the structures and vibrations, from starts that learned potentials proposed, and r²SCAN+rVV10, optB88-vdW and RPBE are single points on those structures. optB88-vdW is close kin to rev-vdW-DF2, so their agreement shows little, and RPBE has no dispersion, so it binds large fragments too weakly. A star marks what is adsorbed. Each fragment is alone in its cell on a clean face, where a film that grows is crowded and rough. Energies are electronic, with no zero-point energy unless they say so. The slab is Ti32Si32, with its lowest 36 atoms held, in a cell of 0.97 nm² by 25 Å, with a dipole correction. Its k-mesh is 2×2 shifted for structures and 3×3 shifted for energies, which are extrapolated from a Gaussian smearing of 0.2 eV. Each energy had a search for lower electronic states. rev-vdW-DF2's also tested for a magnet, and the other methods have spin only where it found one. Free molecules and solids were relaxed in rev-vdW-DF2 too, in cells and meshes of their own, and each method has one cutoff for them and the slab. Atoms count as bonded within 1.22 times the sum of their covalent radii plus 0.1 Å, and hollows of different stacking aren't told apart. Wavenumbers are with the slab held still, so by the reduced mass the stretch of a bond to one of its atoms is too low, by up to about half where that atom is much the lighter.", "search": "The learned potential PET-MAD relaxed 112 starts, which were made by docking it at random sites. It then tried 64 changes to the lowest. Another learned potential relaxed 144 more starts. DFT relaxed 5 of the proposed structures.", "known_errors": ["Against 9 binding energies of H, O and small molecules on Ru, Rh and Ir, derived from measurements, the mean absolute error was 0.33 eV (29% of the mean size) in rev-vdW-DF2, 0.49 (43%) in r²SCAN+rVV10, 0.33 (29%) in optB88-vdW and 0.29 (25%) in RPBE. In rev-vdW-DF2, all of them were too strong. RPBE's error is mostly that of NH₃ and two alkanes, which it binds too weakly or not at all. In rev-vdW-DF2, 7 differences between them of over 0.2 eV (0.61 on average) were 25% off, and 100% had the right sign. So rev-vdW-DF2 missed our pass mark (0.2 eV and 25%, with differences under 50% off and 85% right in sign). Trends between faces are barely tested. No measured case had a halogen, a precursor or a large ligand, or was on Mo or a compound.", "A random 75 early fragments were searched again, about three times as hard and from another seed. In rev-vdW-DF2 that found a state over 0.1 eV lower (3% of a mean formation energy) in 6 of them, by at most 0.8 eV. The larger ones among them had had about 50 to 65 starts on PET-MAD, where later ones have 112."], "first_starts_that_became_something_else_on_PET-MAD": {"CH3NCH2* + H*": 1}, "formation_energy_eV": {"reaction": "2 CH4(g) + NH3(g) → N(CH3)2* + 2.5 H2(g)", "rev-vdW-DF2": 1.04, "r²SCAN+rVV10": 1.27, "optB88-vdW": 0.98, "RPBE": 2.21, "range": "1.23 eV, 89% of their mean size (0.29 eV without RPBE)", "signs": "agree"}, "in_rev-vdW-DF2": {"bonded": "N to 1 Si and 1 Ti", "bonds_to_the_slab_Å": {"N5–Si(s)": [1.9], "N5–Ti(s)": [2.2]}, "own_bonds_Å": {"C1–H2": 1.11, "C1–H3": 1.1, "C1–H4": 1.1, "C1–N5": 1.48, "N5–C6": 1.48, "C6–H7": 1.1, "C6–H8": 1.1, "C6–H9": 1.1}, "bader_charge_e": -0.74, "bader_charges_e": {"C1": 0.3, "H2": 0.01, "H3": 0.02, "H4": -0.02, "N5": -1.36, "C6": 0.29, "H7": 0.02, "H8": 0.0, "H9": 0.01}, "work_function_eV": {"clean": 4.59, "with_it": 3.94}, "d_band_centre_of_the_bonded_atoms_when_clean_eV": 0.99, "largest_move_of_a_slab_atom_Å": 0.14, "wavenumbers_cm-1": "92 122 149 198 223 270 292 397 486 883 1006 1069 1089 1121 1188 1383 1385 1411 1428 1432 1444 2880 2902 2936 2965 2967 3022", "poses_and_their_eV_above_it_on_the_structures_mesh": [["N to 1 Si and 1 Ti", 0.0], ["N to 1 Ti", 0.14], ["N to 1 Si and 1 Ti", 0.14]], "structure_Å": "C1 0.00 0.00 2.23; H2 -0.82 0.04 2.98; H3 0.96 -0.17 2.75; H4 -0.17 -0.88 1.59; N5 0.06 1.26 1.45; C6 0.15 2.38 2.41; H7 0.17 3.34 1.89; H8 -0.71 2.36 3.10; H9 1.08 2.29 3.00; Ti(s) 1.38 1.34 -0.31; Si(s) -1.27 1.30 0.09"}, "run_times": ["a search for a fragment's poses with the learned potential PET-MAD (73 atoms): 445 s on 16 vCPUs (Intel Xeon).", "relaxations with a learned potential, and not DFT (73 atoms): 23 s on one shared H100.", "rev-vdW-DF2 relaxation of a slab, 6 runs (64 to 73 atoms): 52 to 433 s each on 16 vCPUs (AMD EPYC, Intel Xeon).", "rev-vdW-DF2 single point on a slab, with a search for lower electronic states, 3 runs (64 to 73 atoms): 60 to 270 s each on 16 vCPUs (AMD EPYC, Intel Xeon).", "r²SCAN+rVV10 single point on a slab, with a search for lower electronic states, 2 runs (64 to 73 atoms): 124 to 346 s each on 16 vCPUs (AMD EPYC, Intel Xeon).", "optB88-vdW single point on a slab, with a search for lower electronic states, 2 runs (64 to 73 atoms): 38 to 72 s each on 16 vCPUs (AMD EPYC, Intel Xeon).", "RPBE single point on a slab, with a search for lower electronic states, 2 runs (64 to 73 atoms): 32 to 45 s each on 16 vCPUs (Intel Xeon).", "rev-vdW-DF2 force constants of an adsorbate by finite differences in the DFT code, 2 runs (73 atoms): 430 to 519 s each on 16 vCPUs (AMD EPYC, Intel Xeon)."]}